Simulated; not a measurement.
{"formula": "LaHfIn6", "space_group": "P4/mmm", "property": "plasma frequency and Fermi velocity", "method": {"name": "r²SCAN", "program": "The DFT code and BoltzTraP2 26.3.1", "known_error": "In our tests on 28 metals, its plasma frequencies missed the measured ones by 13% in the median and were mostly too high, most of all in the magnets Fe and FeSn, at 1.7 and 2.6 times the measured."}, "notes": ["BoltzTraP2 interpolated the bands from 4575 irreducible k-points. The sums over the Fermi surface are at 300 K, without spin–orbit coupling. The plasma frequency is Drude's, unscreened. All electrons are taken to have one mean free path λ, which isn't calculated. Correlations that make electrons heavier are left out."], "values": {"plasma_frequency_eV": 5.01, "rms_fermi_velocity_1e5_m_per_s": 7.7, "resistivity_times_mean_free_path_1e-16_ohm_m2": 16.7, "lowest_plasma_frequency_eV": 4.88, "highest_plasma_frequency_eV": 5.07, "resistivity_times_mean_free_path_along_best_axis_1e-16_ohm_m2": 16.0, "resistivity_times_mean_free_path_along_worst_axis_1e-16_ohm_m2": 18.3}, "structure": {"cell": {"a": 4.639, "c": 9.116}, "sites": [["La", "1a", 0, 0, 0], ["Hf", "1b", 0, 0, 0.5], ["In", "1c", 0.5, 0.5, 0], ["In", "1d", 0.5, 0.5, 0.5], ["In", "4i", 0, 0.5, 0.2662]], "relaxed_in": "r²SCAN", "starting_structure": "a calculated one from the Alexandria database"}, "ground_state": {"method": "r²SCAN", "program": "dft", "energy_above_hull_meV_per_atom": 41, "magnetic_order": "none"}, "notes_on_the_results": {"notes": ["The plasma frequency is 5.07 eV in the ab plane and 4.88 along c, with a root mean square of 5.01. On their own k-mesh, these sums have 0.40 states per eV and atom at the Fermi level.", "The resistivity times λ is 16.0 × 10⁻¹⁶ Ω m² in the ab plane and 18.3 along c, with a harmonic mean of 16.7."]}, "run_times": {"this_property": ["r²SCAN single point with band energies, 2 runs (8 atoms, 216 k-points): 16 s (bands at 50 k-points) and 22 s (bands at 108 k-points) on 4 vCPUs (AMD EPYC).", "r²SCAN single point with band energies, 10 runs (8 atoms, 216 k-points): from 13 s (bands at 256 k-points) to 44 s (bands at 2,287 k-points) on 16 vCPUs (AMD EPYC), summing to 4.0 min.", "BoltzTraP2, band interpolation and Boltzmann transport, 5 runs (8 atoms, 5 bands): from 10 s (50 irreducible k-points) to 32 s (1,695 irreducible k-points) on 4 vCPUs (AMD EPYC), summing to 81 s.", "BoltzTraP2, band interpolation and Boltzmann transport (8 atoms, 5 bands, 4,575 irreducible k-points): 2.5 min on 32 vCPUs (AMD EPYC).", "Together these used 2.6 vCPU-hours."]}}